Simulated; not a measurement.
{"formula": "Sc2CuAl3", "space_group": "Pmm2", "property": "relaxed structure and formation energy", "method": {"name": "r²SCAN", "program": "dft", "known_error": "On alloys and other crystals with few anions or none in our tests, it missed measured formation enthalpies by 0.05 eV per atom and volumes by 1.5% on average. Its competing phases and elements may have used any of our builds. Put on one zero, their energies agreed within 0.13 meV per atom in nine of ten, but about one magnetic run in fifty ended in another state."}, "notes": ["A learned potential took the relaxation's first steps, and DFT finished it. No distortion of lower symmetry was looked for, except any that an order of spins or orbitals brings, so the crystal may be unstable against one.", "The hull is built from a list of measured and predicted phases of these elements, in the same method. Most of those were relaxed by a learned potential and then loosely by DFT, which in a few left the potential's cell as it was.", "In our tests the cohesive energies of 22 transition metals missed by 0.4 eV per atom on average, and a compound carries its elements' errors in proportion.", "The states at the Fermi level are averaged over about 0.1 eV.", "A label such as Sc1 counts that element's sites, in the structure's order.", "The formation energy is relative to hcp Sc (ferromagnetic in r²SCAN, unlike the real metal; the moments lower that metal by about 40 meV per Sc atom), fcc Cu and fcc Al."], "structure": {"cell": {"a": 3.192, "b": 4.373, "c": 7.568}, "sites": [["Sc", "1a", 0, 0, 0], ["Sc", "1b", 0, 0.5, 0.4955], ["Cu", "1c", 0.5, 0, 0.3274], ["Al", "1c", 0.5, 0, 0.6516], ["Al", "1d", 0.5, 0.5, 0.1742], ["Al", "1d", 0.5, 0.5, 0.832]], "relaxed_in": "r²SCAN", "before_relaxation": {"source": "a guess, made by putting other elements into another crystal's structure, and relaxing or resizing it with learned potentials", "space_group": "Pmm2", "cell": {"a": 3.179, "b": 4.367, "c": 7.558}, "sites": [["Sc", "1a", 0, 0, 0], ["Sc", "1b", 0, 0.5, 0.4876], ["Cu", "1c", 0.5, 0, 0.3243], ["Al", "1c", 0.5, 0, 0.6487], ["Al", "1d", 0.5, 0.5, 0.168], ["Al", "1d", 0.5, 0.5, 0.8274]]}}, "values": {"formation_energy_eV_per_atom": -0.467, "energy_above_hull_meV_per_atom": 51, "cohesive_energy_eV_per_atom": 4.25, "band_gap_eV": 0.0, "states_at_fermi_level_per_eV_per_atom": 0.59, "unenhanced_sommerfeld_coefficient_mJ_per_K2_per_mol_of_atoms": 1.4, "density_g_per_cm3": 3.68, "volume_Å3_per_atom": 17.61, "magnetic_order": "none", "dimensions_of_bonding": 3, "is_polar": true, "nearest_neighbours_Å": {"Cu–Al": 2.45, "Al–Al": 2.58, "Sc–Al": 2.91, "Sc–Cu": 2.95}, "neighbours": {"Sc1": "2 Cu at 2.95 Å, 10 Al (4 at 2.99, 4 at 3.01 and 2 at 3.08 Å) and 2 Sc at 3.19 Å", "Sc2": "8 Al (2 at 2.91, 4 at 2.95 and 2 at 3.01 Å), 4 Cu at 2.99 Å and 2 Sc at 3.19 Å", "Cu": "3 Al (1 at 2.45 and 2 at 2.47 Å) and 6 Sc (2 at 2.95 and 4 at 2.99 Å)", "Al1": "1 Cu at 2.45 Å, 2 Al at 2.58 Å and 6 Sc (4 at 2.95 and 2 at 3.08 Å)", "Al2": "2 Cu at 2.47 Å, 3 Al (1 at 2.59 and 2 at 3.19 Å) and 6 Sc (2 at 2.91 and 4 at 3.01 Å)", "Al3": "5 Al (2 at 2.58, 1 at 2.59 and 2 at 3.19 Å) and 6 Sc (4 at 2.99 and 2 at 3.01 Å)"}, "shortest_distances_of_other_pairs_Å": {"Cu–Cu": 3.19}, "lowest_mixture_of_other_formulas": [{"formula": "ScAl2", "space_group": "Fd-3m", "share_of_atoms": 0.5, "formation_energy_eV_per_atom": -0.53, "structure_is_from": "the Materials Project"}, {"formula": "ScCuAl", "space_group": "P-62m", "share_of_atoms": 0.5, "formation_energy_eV_per_atom": -0.493, "structure_is_by_analogy": true}], "energy_above_that_mixture_meV_per_atom": 44}, "notes_on_the_results": {"notes": ["The crystal lies 51 meV per atom above another structure of this formula, one from our own calculations in space group R-3m. That structure has a formation energy of −0.518 eV per atom and 17.0 Å³ per atom, and is listed with 6 atoms in its primitive cell. On its own mesh of k-points, that structure's gap is zero in r²SCAN.", "The relaxed crystal is itself among the listed phases, one built by analogy with a form of Sc₂CuGa₃.", "No lower state came from starting with parallel or opposed spins."]}, "run_times": {"relaxation_and_ground_state": ["The learned potential PET-MAD, first guess at the structure, which DFT may not use (6 atoms): 8 s on 4 vCPUs (AMD EPYC).", "r²SCAN single point, 10 runs: from 5 s (6 atoms, 336 k-points, light settings) to 25 s (12 atoms, 168 k-points, spin-polarised, light settings) on 4 vCPUs, summing to 2.2 min.", "r²SCAN single point, 2 runs (12 atoms, 144 k-points, spin-polarised, light settings): 15 to 30 s each on 16 vCPUs (Intel Xeon).", "r²SCAN relaxation (6 atoms, 378 k-points, 5 steps): 15 s on 4 vCPUs (Intel Xeon).", "r²SCAN single point with band energies (6 atoms, 420 k-points, bands at 366 k-points): 7 s on 16 vCPUs (Intel Xeon).", "Together these used 24 vCPU-minutes."]}}